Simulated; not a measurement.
{"material": "perovskite CaTiO₃ with 1 Ce for Ti in 8 formula units, stress-free", "wanted": "its permittivity, soft modes and gap, as a capacitor's dielectric", "series": ["perovskite CaTiO₃ with 1 M for Ti in 8 formula units, stress-free: M changes", "perovskite ATiO₃ with 1 Ce for Ti in 8 formula units, stress-free: A changes"], "method": "Plane-wave PAW DFT in VASP 6.6.1 (a patched build, r10), at 0 K and without spin, in a neutral periodic cell, Ca₈Ti₇CeO₂₄. It has a cutoff of 600 eV, mostly the GW potentials, a correction for Pulay stress, and 8 k-points, moved a quarter of a step off Γ. The learned potential PET-MAD searched for distortions from 34 shaken starts, and PBEsol relaxed its lowest 3 minima and went on from the lowest. Each functional relaxed the atoms and the lattice itself, and went on downhill wherever a vibration at Γ was unstable, alone or with a strain, whose stiffness was taken from the learned potential. So only distortions with this cell's period were tried. PBEsol then relaxed the cell again from forms in which some or all of its oppositely polarised chains of octahedra were made parallel, and from the forms into which a field of 1 MV/cm, in any functional, had switched it while storing under a quarter of its work. The forms that the field gave in r²SCAN+rVV10 were also relaxed in their own functional. None ended in another form of this phase that was clearly lower. Force constants are by central differences: along all 117 directions in PBEsol, and along the soft and polar ones (16 in r²SCAN+rVV10 and 19 in the LDA) in the others, with PBEsol's between the rest. Optical permittivities and Born charges are by perturbation theory, which VASP doesn't have for meta-GGAs. So each permittivity that is labelled r²SCAN+rVV10 has that functional's structure and forces, but PBEsol's optical part and Born charges on that structure. For fields of 1 MV/cm, the atoms are relaxed at fixed strain under the field's forces on their zero-field Born charges, with the symmetry that the field leaves. Gaps are on a finer mesh through Γ. A hybrid's is for the r²SCAN+rVV10 structure, as PBEsol's gap there plus the hybrid's change from it on a coarse mesh. The dielectric-dependent hybrid is PBE0 with its share of exact exchange set to 1 over PBEsol's mean optical permittivity there.", "definitions": "Permittivities are relative and at fixed strain, for one domain with classical ions at 0 K, and have no part from moving walls, hopping defects or carriers. a, b and c are the conventional axes of the ideal perovskite structure, as this cell deforms them. Where it shears them, values along a, b and c are along the three perpendicular directions that lie nearest to them. A mean is a third of the trace. A numerical range is for every force constant being 0.1 eV/Å² stiffer or softer, and a permittivity is given as over a value where a direction that carries a dipole is too flat to resolve. The permittivity between two fields is the change in electric displacement over the change in field, each applied to the relaxed cell. An axis's soft mode is the lowest transverse vibration that gives at least a tenth of the ions' permittivity along it, or else the one that gives most. Where several give about a tenth, a slight change in the forces can change which that is. A negative frequency is an imaginary one. A polar distortion is one that allows a polarisation which the ions on their ideal sites wouldn't, and may be only a dopant's off-centring. Shifts are from the nearest ideal sites, less the anions' mean shift. Their polarisation has no part from the electrons, and includes that of the atoms that move around a dopant or vacancy, which isn't ferroelectricity. Space groups hold within 0.012 Å, and coordinations are Hoppe's effective ones. A cell's framework is the bonds of the cations on Ti's sites, up to 1.3 times each one's mean length. The cell counts as its phase while it keeps most of the ideal framework's bonds, gains few others, and keeps roughly its shape, so it may be tilted, distorted, or rebuilt around a dopant.", "known_errors": ["Against measurements, where the first method is judged by marks that were set beforehand. In these checks alone, a cell with any polar distortion counts as having a 1/ε of 0, since none of the measured crystals is ferroelectric.", "1/ε of titanates and KTaO₃ at room temperature, in r²SCAN+rVV10, PBEsol and the LDA: 5 values are off by a mean 46%, 61% and 32%, or with signs −43%, −61% and −12% (mark 20%). That misses. Scored again afterwards, with each polar cell's own permittivity: 5 values are off by a mean 36%, 42% and 32%, or with signs −33%, −41% and −12%.", "1/ε of rutile, titanates and BaZrO₃ under 50 K, in r²SCAN+rVV10, PBEsol and the LDA: 6 values are off by a mean 32%, 49% and 31%, or with signs −27%, −49% and −2.7% (mark 20%). That misses.", "1/ε between undoped oxides or their axes, in r²SCAN+rVV10, PBEsol and the LDA: 20 changes are off by 23%, 24% and 26% of their mean size (mark 50%); the sign is right in 20, 20 and 20 of 20 (mark 80%). That passes. Scored again afterwards, with each polar cell's own permittivity: 20 changes are off by 24%, 26% and 26% of their mean size; the sign is right in 20, 19 and 20 of 20.", "1/ε with doping or alloying, in rutile, perovskites and MgO, where Al in rutile has only a sign, in r²SCAN+rVV10, PBEsol and the LDA: 7 changes are off by 132%, 122% and 136% of their mean size (mark 50%); the sign is right in 8, 5 and 7 of 10 (mark 80%). That misses. Scored again afterwards, with each polar cell's own permittivity: 7 changes are off by 62%, 72% and 63% of their mean size; the sign is right in 8, 6 and 7 of 10.", "Whether a crystal, alloy or strained film is ferroelectric when cold, in r²SCAN+rVV10, PBEsol and the LDA: it's right in 17, 15 and 17 of 19 (mark 80%). That passes.", "SrTiO₃'s permittivity between ±1 MV/cm at room temperature, from a fit that is probably extrapolated, and which of two directions in rutile a field lowers more, in r²SCAN+rVV10, PBEsol and the LDA: 1 value is off by 39%, 54% and 17%, or with signs 39%, 54% and 17% (mark 30%); the sign is right in 1, 1 and 1 of 1 (mark 100%). That misses.", "Undoped oxides' soft modes at room temperature, in r²SCAN+rVV10, PBEsol and the LDA: 11 values are off by a mean 17%, 27% and 15%, or with signs −14%, −27% and −9% (mark 15%). That misses.", "Undoped oxides' lattice constants at room temperature, in r²SCAN+rVV10, PBEsol and the LDA: 12 values are off by a mean 0.2%, 0.3% and 1.2%, or with signs −0.2%, −0.3% and −1.2% (mark 0.5%). That passes.", "Undoped oxides' optical permittivity, which for the first method is PBEsol's on its structure, in r²SCAN+rVV10, PBEsol and the LDA: 7 values are off by a mean 15%, 16% and 15%, or with signs 15%, 16% and 15% (mark 10%). That misses.", "Undoped oxides' gaps, mostly optical ones, in HSE06, the dielectric-dependent hybrid, r²SCAN+rVV10, PBEsol and the LDA: 18 values are off by a mean 8%, 6%, 29%, 42% and 40%, or with signs −2.6%, 3.0%, −29%, −42% and −40% (mark 10%); 11 changes are off by 38%, 20%, 38%, 48% and 43% of their mean size (mark 50%); the sign is right in 10, 11, 10, 9 and 10 of 11 (mark 80%). That passes.", "Undoped CaTiO₃'s permittivity in r²SCAN+rVV10 is about 290 to 590 along its axes, against a measured 170 at room temperature (quoted by Železný and others).", "A ferroelectric cell's permittivity is that of one frozen domain. So a dopant or strain that makes it more polar can lower it here, and yet raise it at room temperature, by bringing the Curie point nearer. No such permittivity has a check against measurements.", "A finer k-mesh moved a soft mode's force constant by up to 0.1 eV/Å² in rutile, anatase and SrTiO₃, which is about 3% of a permittivity of 100, and 30% of one of 1,000. Equivalent axes can differ by as much. Four cases were repeated whole on finer meshes, which moved their gaps by under 1%.", "In the first 63 repeats in Quantum ESPRESSO, with other potentials, PBEsol's 1/ε differed by a median 3%. Soft crystals differed more: KTaO₃'s permittivity was about 330 here and 2,500 there, and BaO's 109 and 75.", "A doped cell is one arrangement, and not an average over them. So the arrangement, and the cell's shape, can decide the sign of a change, and of a trend with the share.", "The learned potential slightly favours polar forms. Of the first 135 cells that were searched again from another seed, two ended lower, by 1 and 4 meV per formula unit. "], "doubts": ["Some of these results are doubtful; see the notes after them."], "static_permittivity_along_a_b_c": {"r²SCAN+rVV10": [68.1, 59.4, 63.5], "PBEsol": [69.1, 59.6, 66.6], "LDA": [78.1, 59.4, 65.4]}, "mean_static_permittivity": {"r²SCAN+rVV10": 63.7, "PBEsol": 65.1, "LDA": 67.6}, "principal_static_permittivities": {"r²SCAN+rVV10": [56.9, 64.2, 69.9], "PBEsol": [57.5, 66.1, 71.7], "LDA": [55.5, 67.7, 79.7]}, "optical_permittivity_along_a_b_c": {"PBEsol on the r²SCAN+rVV10 structure": [5.82, 5.73, 5.77], "PBEsol": [5.8, 5.71, 5.75], "LDA": [5.96, 5.85, 5.89]}, "along a (the most polarisable axis in PBEsol)": {"static_permittivity's_numerical_range": {"r²SCAN+rVV10": [65.7, 70.7], "PBEsol": [66.5, 71.9], "LDA": [75.0, 81.6]}, "permittivity_between_fields_of_±1_MV_per_cm": {"r²SCAN+rVV10": 118, "PBEsol": 120, "LDA": 157}, "polarisation_gained_in_each_field_uC_per_cm2": {"r²SCAN+rVV10": [6.58, 14.13], "PBEsol": [6.63, 14.4], "LDA": [15.45, 12.11]}, "energy_stored_in_each_field_J_per_cm3": {"r²SCAN+rVV10": [3.41, 3.45], "PBEsol": [3.4, 3.06], "LDA": [9.2, 3.24]}}, "soft_mode_along_a_b_c_per_cm": {"r²SCAN+rVV10": [111, 119, 111], "PBEsol": [106, 116, 106], "LDA": [118, 118, 109]}, "its_share_of_the_ions'_permittivity": {"r²SCAN+rVV10": [0.18, 0.12, 0.2], "PBEsol": [0.17, 0.12, 0.17], "LDA": [0.11, 0.18, 0.19]}, "the_cell's_lowest_and_highest_optical_vibration_per_cm": {"PBEsol": [82, 776]}, "gap_eV": {"r²SCAN+rVV10": 2.77, "PBEsol": 2.5, "LDA": 2.36, "HSE06": 4.08, "dielectric-dependent hybrid": 4.1}, "dielectric-dependent_hybrid's_share_of_exact_exchange": 0.173, "space_group": {"r²SCAN+rVV10": "P1, with a polar distortion", "PBEsol": "P1, with a polar distortion", "LDA": "P1, with a polar distortion"}, "a_b_c_A": {"r²SCAN+rVV10": [3.858, 3.885, 3.863], "PBEsol": [3.852, 3.88, 3.857], "LDA": [3.812, 3.839, 3.814]}, "angles_deg": {"r²SCAN+rVV10": [89.7, 90.3, 91.2], "PBEsol": [89.7, 90.4, 91.3], "LDA": [89.7, 90.4, 91.4]}, "volume_per_formula_unit_A3": {"r²SCAN+rVV10": 57.87, "PBEsol": 57.63, "LDA": 55.79}, "mean_polar_shift_of_Ti_along_a_b_c_A": {"r²SCAN+rVV10": [-0.013, 0.01, 0.077], "PBEsol": [-0.015, 0.013, 0.081], "LDA": [-0.014, 0.007, 0.066]}, "polarisation_of_the_ions'_shifts_by_formal_charges_uC_per_cm2": {"r²SCAN+rVV10": 13.3, "PBEsol": 14.2, "LDA": 12.3}, "mean_angle_at_the_anions_that_join_octahedra_deg": {"r²SCAN+rVV10": 150.5, "PBEsol": 150.1, "LDA": 149.7}, "what_explains_them_in_r²SCAN+rVV10": {"by_element": {"Ca": {"mean_bond_A": 2.444, "shortest_bond_A": 2.296, "coordination": 7.1, "largest_shift_A": 0.34, "mean_PBEsol_born_charge_along_a_b_c_e": [2.46, 2.47, 2.43]}, "Ti": {"mean_bond_A": 1.945, "shortest_bond_A": 1.858, "coordination": 5.5, "largest_shift_A": 0.15, "mean_PBEsol_born_charge_along_a_b_c_e": [6.31, 6.12, 6.27]}, "Ce": {"mean_bond_A": 2.184, "shortest_bond_A": 2.17, "coordination": 6.0, "largest_shift_A": 0.05, "mean_PBEsol_born_charge_along_a_b_c_e": [5.78, 5.95, 5.81]}, "O": {"largest_shift_A": 0.74, "mean_PBEsol_born_charge_along_a_b_c_e": [-2.9, -2.86, -2.88]}}, "framework's_bonds": {"ideal": 48, "lost": 0, "new": 0}, "valence_edge": {"over_the_mean_potential_at_the_oxygen_cores_eV": 121.94, "elements'_shares": {"O": 0.88, "Ce": 0.07}}, "conduction_edge": {"over_the_mean_potential_at_the_oxygen_cores_eV": 124.71, "elements'_shares": {"Ce": 0.98}}}, "changes": {"from": "perovskite CaTiO₃, stress-free", "1000 over the mean static permittivity": {"r²SCAN+rVV10": 13.7, "PBEsol": 15.2, "LDA": 9.6, "methods_agree_on_the_sign": "yes", "note": "In PBEsol this change is only an estimate, since a direction in the cell that it's compared with is too flat to resolve. With a force constant of 0.02 eV/Å² there, 1000 over that cell's permittivity is 0.2, but it could be from 0 to 0.9."}, "the permittivity between fields of ±1 MV/cm along the most polarisable axis": {"r²SCAN+rVV10": -73.0, "PBEsol": -88.0, "LDA": 8.0, "methods_agree_on_the_sign": "no"}, "the gap, in eV": {"r²SCAN+rVV10": -0.07, "PBEsol": 0.07, "LDA": -0.06, "HSE06": 0.11, "dielectric-dependent hybrid": 0.24, "methods_agree_on_the_sign": "no"}}, "r²SCAN+rVV10_structure": {"cell_A": [[7.715, -0.083, -0.023], [-0.083, 7.769, 0.021], [-0.023, 0.021, 7.726]], "fractional_positions": {"Ca": "0.0149 0.9704 0.0134; 0.9638 0.0070 0.5047; 0.0113 0.4913 0.0237; 0.9741 0.5283 0.4997; 0.5236 0.9640 0.0066; 0.4920 0.0281 0.4973; 0.5354 0.4933 0.0167; 0.4744 0.5285 0.4947", "Ti": "0.2590 0.2406 0.2454; 0.2468 0.7469 0.2620; 0.2408 0.7511 0.7563; 0.7606 0.2522 0.2570; 0.7502 0.2572 0.7634; 0.7463 0.7532 0.2554; 0.7395 0.7530 0.7514", "Ce": "0.2502 0.2509 0.7521", "O": "0.2781 0.3384 0.0173; 0.9923 0.2182 0.1925; 0.2865 0.0087 0.1886; 0.2073 0.1842 0.4780; 0.9802 0.1775 0.7969; 0.3191 0.9820 0.7900; 0.2049 0.7218 0.9970; 0.9988 0.7927 0.2847; 0.2067 0.5131 0.2996; 0.3008 0.7946 0.4918; 0.0035 0.7939 0.7144; 0.2100 0.5193 0.6818; 0.6841 0.2250 0.9960; 0.4972 0.2883 0.2943; 0.7122 0.9971 0.2832; 0.8100 0.2673 0.4926; 0.5217 0.2934 0.6781; 0.7018 0.9857 0.7139; 0.7767 0.7814 0.0021; 0.5007 0.7151 0.2151; 0.7839 0.4999 0.2194; 0.7266 0.7051 0.4995; 0.5071 0.6898 0.7858; 0.8070 0.4914 0.7877"}}, "notes_on_the_results": {"doubts": ["In r²SCAN+rVV10, PBEsol and the LDA a field of 1 MV/cm seems to switch the cell to another polarisation or form, so the permittivity between the fields includes that jump, and may not be reversible.", "In r²SCAN+rVV10, PBEsol and the LDA the cell is polar, so its permittivity may be a frozen ferroelectric's, and far from that at room temperature."]}, "run_times": ["a search with the learned potential PET-MAD (40 atoms): 252 s on 16 vCPUs (AMD EPYC).", "PBEsol relaxation in VASP, 23 runs (40 atoms): 436 to 1,527 s each on 32 vCPUs (AMD EPYC, Intel Xeon).", "PBEsol forces on displaced atoms in VASP, 13 runs (40 atoms): 1,462 to 3,487 s each on 32 vCPUs (AMD EPYC, Intel Xeon).", "r²SCAN+rVV10 relaxation in VASP, 3 runs (40 atoms): 1,210 to 1,567 s each on 32 vCPUs (AMD EPYC, Intel Xeon).", "PBEsol permittivity and Born charges by perturbation theory in VASP, 2 runs (40 atoms): 1,352 to 1,835 s each on 32 vCPUs (AMD EPYC).", "r²SCAN+rVV10 forces on displaced atoms in VASP, 6 runs (40 atoms): 916 to 2,303 s each on 32 vCPUs (AMD EPYC, Intel Xeon).", "r²SCAN+rVV10 relaxation under constant forces in VASP, 6 runs (40 atoms): 1,283 to 2,838 s each on 32 vCPUs (AMD EPYC).", "PBEsol relaxation under constant forces in VASP, 3 runs (40 atoms): 784 to 1,268 s each on 32 vCPUs (AMD EPYC).", "LDA relaxation in VASP (40 atoms): 696 s on 32 vCPUs (AMD EPYC).", "LDA forces on displaced atoms in VASP, 3 runs (40 atoms): 607 to 2,610 s each on 32 vCPUs (AMD EPYC, Intel Xeon).", "LDA permittivity and Born charges by perturbation theory in VASP (40 atoms): 2,265 s on 32 vCPUs (Intel Xeon).", "LDA relaxation under constant forces in VASP, 3 runs (40 atoms): 484 to 1,272 s each on 32 vCPUs (AMD EPYC).", "r²SCAN+rVV10 levels on a fine mesh in VASP (40 atoms): 1,801 s on 32 vCPUs (Intel Xeon).", "PBEsol levels on a fine mesh in VASP, 2 runs (40 atoms): 825 to 2,409 s each on 32 vCPUs (AMD EPYC).", "LDA levels on a fine mesh in VASP (40 atoms): 579 s on 32 vCPUs (Intel Xeon).", "HSE06 single point in VASP (40 atoms): 1,253 s on 32 vCPUs (AMD EPYC).", "dielectric-dependent hybrid single point in VASP (40 atoms): 1,326 s on 32 vCPUs (AMD EPYC)."]}